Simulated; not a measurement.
{"formula": "MgRhPd14", "space_group": "Amm2", "property": "magnetocrystalline anisotropy and orbital moments", "method": {"name": "r²SCAN with spin–orbit coupling, in the projected form, by second variation, summed by tetrahedra, without the spins' canting", "program": "dft", "known_error": "On 20 ferromagnetic metals in our tests, given their measured structures and orders, it had the measured easy direction for 16 and the anisotropy constant within a factor of two for 10, but another order can reverse its sign. r²SCAN has no unique form for spins that can tilt. On 60 random magnets with small cells, in the DFT code but with smearing, older PAW data and coarser k-meshes, the spin–orbit part in its multicollinear form, which we trust less, differed from the projected form's by a median of 21%, and had the other sign for 6."}, "notes": ["The anisotropy field is 2K/M, the magnetic hardness is √(K/μ₀M²), and the bound on the energy product is for a coercivity as large as that field.", "The anisotropy is for 0 K, and includes the dipolar energy. We haven't tested the orbital moments against measurements.", "An element's sites are numbered as they come in the structure.", "The remaining notes are on the crystal's structure and ground state.", "r²SCAN can give a metal moments that are too large, or that the real one lacks, and can choose the wrong order."], "caution": "The crystal's structure or ground state is in some doubt; see the notes after the results.", "values": {"anisotropy_constant_MJ_per_m3": 0.17, "anisotropy_energy_meV_per_magnetic_atom": 0.25, "easy_axis": "b", "hard_axis": "c", "direction_is_clear_of_the_k_point_error": true, "anisotropy_field_T": 1.5, "magnetic_hardness_parameter": 1.65, "bound_on_the_energy_product_kJ_per_m3": 15, "spin_magnetisation_T": 0.28, "orbital_moments_μB": {"spins along b": {"Rh": 0.101, "Pd1": 0.033, "Pd2": 0.059, "Pd3": 0.045, "Pd4": 0.043, "Pd5": 0.032, "Pd6": 0.053, "Pd7": 0.04}, "spins along a": {"Rh": 0.098, "Pd1": 0.044, "Pd2": 0.05, "Pd3": 0.044, "Pd4": 0.043, "Pd5": 0.031, "Pd6": 0.05, "Pd7": 0.045}}}, "structure": {"cell": {"a": 9.064, "b": 5.528, "c": 9.555}, "sites": [["Mg", "2a", 0, 0, 0], ["Rh", "2a", 0, 0, 0.4992], ["Pd", "2b", 0.5, 0, 0.1657], ["Pd", "2b", 0.5, 0, 0.665], ["Pd", "4c", 0.2472, 0, 0.3339], ["Pd", "4c", 0.2497, 0, 0.8335], ["Pd", "4d", 0, 0.2501, 0.7513], ["Pd", "4e", 0.5, 0.2499, 0.9154], ["Pd", "8f", 0.2461, 0.2494, 0.5822]], "relaxed_in": "r²SCAN", "starting_structure": "a calculated one from the Alexandria database"}, "ground_state": {"method": "r²SCAN", "program": "dft", "energy_above_hull_meV_per_atom": 37, "magnetic_order": "ferromagnetic"}, "notes_on_the_results": {"notes": ["Spin–orbit coupling is added to the collinear state by second variation. In r²SCAN the spin moments within atomic spheres are Rh 1.13, Pd1 0.35, Pd2 0.37, Pd3 0.33, Pd4 0.32, Pd5 0.32, Pd6 0.41, Pd7 0.35 μB. The magnetic atoms are taken to be those of Rh.", "The easiest direction is b. Spins along a cost 0.252 meV per magnetic atom more, and along c, the hardest, 0.527. The barrier between the first two is K = 0.169 MJ/m³, to within about 0.050 from the k-points and how they are summed.", "In meV per magnetic atom, the energy along a less that along b is made of +0.124 from spin–orbit coupling in second variation with smearing, +0.131 from removing the smearing and −0.004 from the dipolar fields between the atoms (without a sample's shape). Half the change in each element's spin–orbit energy is Mg +0.000, Rh −0.257, Pd +0.318. That splits what two elements cause together equally between them, and would add up to the first part if second order were exact. Here the shares add up to +0.061, which is far from it, so they are at best a rough guide to which element causes the anisotropy.", "Orbital moments are means over a site's atoms, projected on orthogonalised (Löwdin) atomic orbitals, in second variation, and positive where parallel to the atom's spin.", "The dipolar part is summed over the spin density of the run without spin–orbit coupling. It leaves out each atom's field on itself, taking an atom to be all the points that lie nearest to it.", "In its projected form, r²SCAN sees the spin density only along the direction that is being tested, so a tilt of the spins away from that direction has no exchange field. Symmetry lets the spins cant when they lie along some of these directions. The projected form leaves out the energy of that canting, which can exceed the whole anisotropy, and reverse its sign.", "The finest k-mesh has 4,860 points. The directions' energies are summed on it by tetrahedra, which have no smearing but converge more slowly with the k-mesh. The density, the spin and orbital moments and the elements' shares have a Gaussian smearing of 0.1 eV. The PAW data and the cutoff, of 495 eV, are the defaults of the DFT code.", "The remaining notes are on the crystal's structure and ground state.", "The ground state leaves out spin–orbit coupling, which is strong on Rh, and can change or remove the moments, and with them the order and any gap."]}, "run_times": {"this_property": ["r²SCAN single point (16 atoms, 180 k-points, spin-polarised): 47 s on 8 vCPUs (Intel Xeon).", "NumPy and SciPy, dipolar sum over the spin density: 6 s on 8 vCPUs (Intel Xeon).", "r²SCAN single point with force-theorem magnetic anisotropy, continued from the converged state, 2 runs (16 atoms, 180 k-points, spin-polarised): 7.5 min (1,440-point k-mesh for the non-self-consistent bands) and 20 min (4,860-point k-mesh for the non-self-consistent bands) on 8 vCPUs (Intel Xeon).", "Together these used 3.8 vCPU-hours."]}}